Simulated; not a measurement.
{"formula": "Co2Te3O8", "space_group": "C2/c", "property": "electronic permittivity and Born charges", "method": {"name": "HSE06 perturbation theory, with the ions held, on the structure from r²SCAN+U (U = 2.3 eV on Co), in its magnetic order", "program": "dft", "known_error": "In our tests of HSE06 on 15 magnetic insulators, beside four in which it gave no value or didn't finish, the electronic permittivity was typically 6% from the measured one, and no crystal's mean error was much over 10%, except in two compounds of Eu, whose values were 20 and 51% too high."}, "notes": ["The indices and the reflectance, at normal incidence, hold well below the gap and above the vibrations, and the polarisability is by Clausius and Mossotti's relation. A single permittivity is a mean over directions, and the single index and the reflectance follow from the mean electronic permittivity. The principal indices are listed lowest first, and the birefringence is their spread.", "Tensors have x along a and y in the plane of a and b, and a Born tensor is that of the atom at its site's listed position, with a row for each direction of the field. An element's sites are numbered in the structure's order.", "The structure's stability wasn't tested in HSE06.", "The values leave out spin–orbit coupling.", "The remaining notes are on the crystal's structure and ground state.", "In our tests on oxides, the gap in r²SCAN with a U missed measured ones by 0.5 eV on average, and was about as often too wide as too narrow.", "r²SCAN+U can choose the wrong magnetic order, or give one to a crystal that really has none."], "caution": "Some of these results are doubtful; see the notes after them.", "structure": {"cell": {"a": 12.778, "b": 5.213, "c": 11.626, "beta": 98.92}, "sites": [["Co", "8f", 0.2288, 0.2006, 0.3514], ["Te", "4e", 0, 0.8488, 0.25], ["Te", "8f", 0.1359, 0.1945, 0.0552], ["O", "8f", 0.0793, 0.0737, 0.3559], ["O", "8f", 0.1138, 0.1198, 0.6393], ["O", "8f", 0.1976, 0.3694, 0.1909], ["O", "8f", 0.239, 0.4898, 0.9713]], "relaxed_in": "r²SCAN+U (U = 2.3 eV on Co)", "starting_structure": "a calculated one from the Materials Project"}, "values": {"electronic_permittivity": 4.01, "refractive_index": 2.0, "principal_refractive_indices": [1.918, 1.956, 2.129], "birefringence": 0.211, "reflectance_below_the_gap": 0.112, "electronic_polarisability_Å3_per_formula_unit": 22.9, "electronic_permittivity_tensor": [[4.09, 0, -0.34], [0, 3.68, 0], [-0.34, 0, 4.27]], "born_charges_e": [{"site": "Co", "mean": 2.34, "tensor": [[2.19, 0.32, -0.01], [0.3, 2.55, 0.14], [0.27, -0.28, 2.3]]}, {"site": "Te1", "mean": 3.84, "tensor": [[5.26, 0, -1.49], [0, 1.51, 0], [-1.3, 0, 4.74]]}, {"site": "Te2", "mean": 3.94, "tensor": [[3.68, 1.61, -0.73], [1.02, 3.77, 0.24], [-0.73, -0.24, 4.37]]}, {"site": "O1", "mean": -1.92, "tensor": [[-2.18, -0.52, -0.46], [-0.21, -1.19, 0.22], [-0.41, -0.29, -2.39]]}, {"site": "O2", "mean": -2.29, "tensor": [[-2.7, 1.12, 1.52], [0.09, -1.88, -0.75], [0.95, -1.07, -2.29]]}, {"site": "O3", "mean": -1.85, "tensor": [[-1.18, -0.34, -0.04], [-0.57, -1.85, -0.56], [-0.51, -0.16, -2.52]]}, {"site": "O4", "mean": -2.14, "tensor": [[-2.45, -0.25, 0.47], [-0.32, -2.16, 0.38], [1.09, 0.33, -1.83]]}]}, "ground_state": {"method": "r²SCAN+U", "program": "dft", "energy_above_hull_meV_per_atom": 0, "magnetic_order": "antiferromagnetic"}, "notes_on_the_results": {"notes": ["Those differ slightly, which adds to the error of any difference between the runs, and can by itself fail a check.", "The field's first k-mesh was too coarse, so HSE06's response is from a finer one."]}, "run_times": {"this_property": ["HSE06 single point (52 atoms, 4 k-points, spin-polarised): 19 min on 16 vCPUs (AMD EPYC).", "HSE06 DFPT permittivity and Born charges with their ground state (52 atoms, 4 k-points, spin-polarised): 2.0 h on 32 vCPUs (AMD EPYC).", "PBEsol+U single point, 2 runs (52 atoms, 12 k-points, spin-polarised): 17 s each on 16 vCPUs (AMD EPYC).", "PBEsol+U search for the lowest filling of the orbitals (52 atoms, 4 k-points, spin-polarised, light settings): 2.8 min on 16 vCPUs (AMD EPYC).", "PBEsol+U single point (52 atoms, 60 k-points, spin-polarised): 23 s on 16 vCPUs (AMD EPYC).", "PBEsol+U single point with band energies, 4 runs (52 atoms, 60 k-points, spin-polarised): from 30 s (bands at 8 k-points) to 88 s (bands at 61 k-points) on 16 vCPUs (AMD EPYC), summing to 3.1 min.", "PBEsol+U DFPT permittivity and Born charges with their ground state (52 atoms, 4 k-points, spin-polarised): 14 min on 16 vCPUs (AMD EPYC).", "PBEsol+U DFPT permittivity and Born charges with their ground state (52 atoms, 24 k-points, 64-point k-mesh for the field's response in a reduced basis, spin-polarised): 19 min on 32 vCPUs (AMD EPYC).", "HSE06 DFPT permittivity and Born charges with their ground state (52 atoms, 18 k-points, further k-points of its own for the field's response, spin-polarised): 31 min on 32 vCPUs (AMD EPYC).", "Together these used 101 vCPU-hours."]}}